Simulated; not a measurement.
{"formula": "ScMnCoSi2", "space_group": "I-4m2", "property": "optical response and colour of a metal", "method": {"name": "r²SCAN", "program": "dft", "known_error": "In our tests on 21 metals, its reflectance near 633 nm missed the measured one by 4 percentage points in the median, but by 19 to 28 in copper, TiN and AuAl₂, and in an earlier test by 38 in VN."}, "notes": ["The spectrum is that of independent particles, without local fields or spin–orbit coupling. The free electrons' damping isn't calculated, but taken as 0.1 eV. The transitions between bands are smeared by 0.1 eV, and their lifetimes, which would smooth peaks and dips, are left out.", "A reflectance is a flat surface's at normal incidence, and the colour is that of its mirror reflection in daylight. They and ε are means over polarisations. The film is free-standing and has that mean ε, and the sunlight is AM1.5G. The sphere is far smaller than the wavelength, and a value for a range is a mean over photon energy.", "These are the figures of the magnetic order that is given, and can change much with that order. The plasma energy and colour can be far off if the moments are false.", "The lowest plasmon is taken as the first energy at which ε₁ rises through zero with an ε₂ under 2, or under 5 if that zero is sharp. The strongest peak of energy loss can lie far higher. Over 8 eV ε₁ often grazes zero, so the plasmon can be many eV wide, and another zero could have counted. Its energy hasn't been tested against measurement.", "The remaining notes are on the crystal's structure and ground state.", "r²SCAN puts the magnetic metals Cr, Fe and Co too low in energy beside many of their compounds, so one that has been made can seem unstable, most of all where that element is among its competing phases.", "r²SCAN can give a metal moments that are too large, or that the real one lacks, and can choose the wrong order."], "structure": {"cell": {"a": 3.745, "c": 10.166}, "sites": [["Sc", "2a", 0, 0, 0], ["Mn", "2c", 0, 0.5, 0.25], ["Co", "2d", 0, 0.5, 0.75], ["Si", "4e", 0, 0, 0.3862]], "relaxed_in": "r²SCAN", "starting_structure": "a calculated one from the Open Quantum Materials Database"}, "values": {"unscreened_plasma_energy_of_free_electrons_eV": 3.63, "least_unscreened_plasma_energy_over_polarisations_eV": 3.02, "polarisation_of_plasmon_and_onset": "along c", "lowest_plasmon_eV": 17.68, "interband_onset_eV": null, "reflectance_percent": {"450 nm": 45, "550 nm": 47, "633 nm": 51, "650 nm": 51}, "permittivity_at_633_nm": {"ε1": 1.6, "ε2": 18}, "interband_ε2": {"0.5 eV": 27, "0.75 eV": 31, "1 eV": 41, "1.25 eV": 27, "1.5 eV": 20, "2 eV": 18, "3 eV": 13, "5 eV": 9.1}, "colour_CIELAB": {"L*": 75, "a*": 1, "b*": 3, "C*": 3}, "sunlight_absorbed_by_an_opaque_piece_percent": 46, "daylight_through_a_10_nm_film_percent": 28, "width_of_hyperbolic_range_eV": 0.0, "absorption_of_a_small_sphere_in_water_um2_per_um3": {"400 to 700 nm": 15, "700 to 1350 nm": 5.6}, "mean_interband_ε2_from_800_to_2500_nm": 30}, "ground_state": {"method": "r²SCAN", "program": "dft", "energy_above_hull_meV_per_atom": 26, "magnetic_order": "ferromagnetic"}, "notes_on_the_results": {"notes": ["The free electrons' plasma energy is 3.63 eV (3.0 across c and 4.6 along c). The plasmon is given for light polarised along c, where the crystal conducts best. That polarisation's ε₁ first rises through zero at 0.89 eV, but with an ε₂ of 33 that is too damped to count as a plasmon. The lowest zero that is sharp, or has little loss, is the plasmon at 17.68 eV.", "Up to 8 eV, the mean ε₂ of the transitions between bands has a local peak of 42 at 1.0 eV. For light polarised along c, the ε₂ of the transitions between bands is already over 1 at 0.3 eV, the lowest energy that is looked at, so no onset is given. A clear window, in which it stays under 1 just above the plasmon, is looked for only where the plasmon lies under 5 eV.", "At 633 nm, depending on the polarisation, it reflects 52% across c and 49% along c, a contrast of 3 points.", "The absorption of a small sphere of it in water has no strong, clear peak between 0.5 and 5 eV, but rises to 50 μm² per μm³ by 5 eV. The sphere's plasmon needs ε₁ near −3.5 and a small ε₂.", "From 5.96 eV to 7.07 eV, ε₁ is negative for one polarisation and positive for another, and that is the widest of several such stretches. But to count as hyperbolic it has to be larger in size than ε₂ in both, and no such range is 0.05 eV wide. Within that stretch it comes nearest at 6.84 eV, where ε is −1.0 + 7.4i across c and 1.2 + 7.7i along c."]}, "run_times": {"this_property": ["r²SCAN single point with independent-particle optics (5 atoms, 2,304 k-points, 1,152-point k-mesh for the optics, 66 bands, k·p interpolation between the k-points, spin-polarised): 2.3 min on 4 vCPUs (AMD EPYC)."]}}